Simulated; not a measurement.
{"formula": "K2PdF5", "space_group": "P4/mmm", "property": "electric field gradients and quadrupole couplings", "method": {"name": "r²SCAN", "program": "dft", "known_error": "In our tests on 74 crystals, none a known magnet or with a U, 83 quadrupole couplings lay typically 10% from the measured ones, but small ones can be far off, and in four salts with nearly degenerate d orbitals Fe's Mössbauer splittings were mostly 1.6 to 3 times too large."}, "notes": ["The gradients are for atoms at rest. Vzz is the tensor's principal value of largest size. A coupling is the size of eQVzz/h, for the isotope's tabulated quadrupole moment Q (Stone, IAEA, INDC(NDS)-0833, 2021). A site's number counts its element's sites in the structure's order.", "The gradients are those of the magnetic state, whose order, uneven filling of the orbitals or slight distortion can give a site a gradient or an asymmetry that the structure's symmetry forbids. Where it makes a site's atoms differ, the largest is given. An NQR line leaves out the hyperfine field of that order, which would split it.", "The remaining notes are on the crystal's structure and ground state.", "r²SCAN can choose the wrong magnetic order, or give one to a crystal that really has none."], "caution": "The crystal's structure or ground state is in some doubt; see the notes after the results.", "values": {"sites": {"K": {"Vzz_1e21_V_per_m2": 1.63, "asymmetry": 0.73, "Vzz_axis": "at right angles to c", "isotope": "39K", "quadrupole_coupling_size_MHz": 2.38, "highest_NQR_line_MHz": 1.29}, "Pd": {"Vzz_1e21_V_per_m2": null}, "F1": {"Vzz_1e21_V_per_m2": 16.9, "asymmetry": 0.0}, "F2": {"Vzz_1e21_V_per_m2": 16.4, "asymmetry": 0.09}}}, "structure": {"cell": {"a": 5.817, "c": 4.176}, "sites": [["K", "2e", 0, 0.5, 0.5], ["Pd", "1a", 0, 0, 0], ["F", "1b", 0, 0, 0.5], ["F", "4j", 0.2379, 0.2379, 0]], "relaxed_in": "r²SCAN", "starting_structure": "a calculated one from the Alexandria database"}, "ground_state": {"method": "r²SCAN", "program": "dft", "energy_above_hull_meV_per_atom": 27, "magnetic_order": "antiferromagnetic"}, "notes_on_the_results": {"notes": ["In 10²¹ V/m², Vzz comes out as −15.0 (asymmetry 0.00) at Pd. That isn't given as a value, since it's what is left of large parts that cancel, on which our codes have disagreed.", "The remaining notes are on the crystal's structure and ground state.", "Without a U, the gap in r²SCAN of a compound with moments on an open d shell can be several times too narrow."]}, "run_times": {"this_property": ["r²SCAN single point with electric field gradients (16 atoms, 160 k-points, spin-polarised): 9 s on 16 vCPUs (AMD EPYC)."]}}